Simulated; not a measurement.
{"formula": "BaVSe3", "space_group": "Cmc2_1", "property": "band gap", "method": {"name": "HSE06, without phonons or spin–orbit coupling", "program": "dft", "known_error": "In our tests on 44 magnetic insulators of 3d metals, HSE06 missed the measured gap, mostly an edge of absorption, by 0.7 eV on average, and was usually too wide."}, "notes": ["The least direct gap is taken within one spin.", "HSE06's band edges were sought on its k-mesh, at points where the ground state's bands lie at or near their edges, and where its own levels pointed to a narrower gap. So a place that symmetry doesn't fix is usually taken from those bands, and is only rough.", "HSE06 can open a false gap in a magnetic chalcogenide, pnictide or intermetallic compound of V, Cr, Fe, Co or Ni that is really a metal, or make a real gap far too wide: in one of our tests three times the measured one.", "Coordinates of k are in the reciprocal axes of the conventional cell.", "The remaining notes are on the crystal's structure and ground state.", "r²SCAN+rVV10 can give a metal moments that are too large, or that the real one lacks, and can choose the wrong order."], "caution": "The crystal's structure or ground state is in some doubt; see the notes after the results.", "values": {"band_gap_eV": 0.17, "gap_type": "indirect", "valence_top_at": "Γ", "conduction_bottom_at": "near k = (0, 0, 0.15)", "least_direct_gap_eV": 0.25, "least_direct_gap_at": "Γ"}, "structure": {"cell": {"a": 7.103, "b": 11.938, "c": 5.901}, "sites": [["Ba", "4a", 0, 0.1615, 0], ["V", "4a", 0, 0.4716, 0.2727], ["Se", "4a", 0, 0.3232, 0.5163], ["Se", "8b", 0.2444, 0.4181, 0.9895]], "relaxed_in": "r²SCAN+rVV10", "starting_structure": "a calculated one from the Alexandria database"}, "ground_state": {"method": "r²SCAN+rVV10", "program": "dft", "energy_above_hull_meV_per_atom": 0, "band_gap_eV": 0.0, "magnetic_order": "ferromagnetic", "kind_of_order_is_decided_in_this_method": false}, "notes_on_the_results": {"notes": ["At their nearest, the two edges' k-points lie 0.16 Å⁻¹ apart.", "Both edges belong to the majority spin.", "The remaining notes are on the crystal's structure and ground state.", "The crystal's relaxation began in space group C222_1 with 10 atoms in the primitive cell, and didn't keep that symmetry.", "The magnetic order is undecided, since the lowest states are too close to rank with confidence.", "The ground state's bands, in r²SCAN+rVV10, touch or overlap only slightly, and that functional can close a real gap."]}, "run_times": {"this_property": ["HSE06 single point with band energies, 3 runs (10 atoms, 64 k-points, spin-polarised): from 54 s (bands at 2 k-points) to 2.6 min (bands at 5 k-points) on 16 vCPUs, summing to 5.5 min.", "PBEsol+U single point, 5 runs (10 atoms, 18 k-points, spin-polarised): 11 to 29 s each on 4 vCPUs (Intel Xeon), summing to 99 s.", "PBEsol+U search for the lowest filling of the orbitals (10 atoms, 18 k-points, spin-polarised, light settings): 1.7 min on 4 vCPUs (Intel Xeon).", "HSE06 single point (10 atoms, 64 k-points, spin-polarised): 1.8 min on 16 vCPUs (Intel Xeon).", "Together these used 2.2 vCPU-hours."]}}